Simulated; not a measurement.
{"about": "The threshold displacement energy is the least kinetic energy that one atom of a crystal has to be given for a defect to be left behind. It decides which ions and electrons damage the crystal in plasma etching, ion implantation and electron microscopy, and it depends strongly on the direction of the kick.", "case": "Ge, bonded to 4 Ge, in Ge (diamond structure), kicked in one direction (random direction 4, along [−1 −0.52 −0.09], 43° from pointing at a bonded neighbour)", "series": ["Displacing Ge, bonded to 4 Ge, in Ge (diamond structure), as the kick's direction (indexed in cubic axes) changes", "Displacing an atom A, bonded to 4 A, in crystals A of the diamond structure, with the kick's direction fixed (random direction 4, along [−1 −0.52 −0.09], 43° from pointing at a bonded neighbour), as the crystal changes"], "method": "Born–Oppenheimer molecular dynamics in r²SCAN, in VASP (plane waves to 300 eV, the PAW files Ge, one mean-value k-point, no spin, and Gaussian smearing of 0.1 eV), in a cell of 144 atoms at the lattice constants of r²SCAN. One atom of the relaxed crystal is given the kick, and our own velocity Verlet integrator moves the atoms on VASP's forces. Friction on the half of the atoms that lie farthest from the kick stands in for the rest of the crystal. A trajectory ends once every atom is back on a site of its own element, though not necessarily its first one, or once the damage has stopped changing. What is left is then relaxed, and counts as damage if an atom is still out of place and the cell lies over 0.5 eV above the perfect one. The kick is raised in strides of 20%, or more while no atom gets far, and the first stride that leaves damage is halved. Where an atom first went over 1.8 bonds and came back, at under two thirds of the threshold, the kicks 9.5% on either side are tried too.", "limits": "The nuclei are classical and start at rest, with no thermal or zero-point motion, which would blur the threshold. The electrons stay in their lowest state without spin, so excited states and doping play no part. The cell as a whole is neutral, though a vacancy and an interstitial in it can take opposite charges. Damage counts as lasting if it's still there at the end, however small the barrier to its healing, so much of it may not survive at room temperature. A stronger kick doesn't always leave more damage, and a narrow window of damage can be missed between the kicks that were tried, or below them.", "tests_of_the_method": "The cell's size, the friction and the rules for ending a trajectory were tested without DFT, on 180 thresholds in eight classical models of Si, diamond, SiC, GaN, CdTe, quartz and MgO, against longer runs in cells of about 4,000 atoms with no friction, and with the damage relaxed in both. Of the thresholds for any damage, 60% were the same and 86% within 20%, but 8% differed by over a factor of 1.5, and those for a vacancy and an interstitial did about as well. In the same models a search in steps of 9.5% found a lower window of damage in a tenth of the cases, a median 30% lower. The PAW files' errors at short range are from two free atoms' energy in r²SCAN, in VASP at 400 eV, less that with all electrons, in PySCF. Of 24 relaxed vacancy–interstitial pairs that were drawn at random (in Al2O3, AlN, GaAs, Ge, MgO, Si3N4, SiC, SiGe, SiO2), and run for 0.5 ps at about 250 K, 24 lasted. ", "lab_check": "In tetrahedral semiconductors this method passed its check against measurements. It sets r²SCAN's least threshold for a vacancy and an interstitial, over 10 to 16 directions, against one study's least threshold for each atom, as measured by irradiation with electrons: Si in Si, 10.4 against 12.9 eV (−19%, Loferski and Rappaport, Phys. Rev. 111, 432 (1958)); Ge in Ge, 9.52 against 14.5 eV (−34%, Loferski and Rappaport, Phys. Rev. 111, 432 (1958)); C in diamond, 31.1 against 35 eV (−11%, Phys. Rev. B 14, 3690 (1976)); C in SiC (3C), 18 against 21 eV (−14%, Limoge, C. R. Physique 9, 370 (2008)); As in GaAs, 10.4 against 10 eV (+4%, Barry et al., IEEE Trans. Nucl. Sci. 37, 1726 (1990)); P in InP, 10.4 against 8 eV (+30%, Massarani and Bourgoin, Phys. Rev. B 34, 2470 (1986)); Ga in GaN, 23.7 against 19 eV (+25%, IEEE Trans. Nucl. Sci. (2002)). The median error is 19%, against a pass mark of 25%. Of the 13 pairs whose measured values differ by a factor of 1.5 or more, 11 are in the right order, against a mark of 80%, and the error in their log ratios is 32% of those ratios' size, against a mark of 50%. Our rule for an empty site was changed after InP's first results had been seen. That is 7 of the 14 atoms that were planned, and the rest were left out for their cost and their little use in chips. Indium in InP wasn't among them, as its two measurements disagree (3 to 4 eV, and 6.7), but our 10.4 eV is at least 55% over both, and with 6.7 the pairs' order would just miss its mark. Our damage may be among any element and has to last only a picosecond or less, whereas a measurement is put down to one element, and sees only defects that last far longer.", "crystal_in_r²SCAN": {"name": "Ge (diamond structure)", "axes_in_which_directions_are_indexed_Å": {"a": [5.679, 0.0, 0.0], "b": [0.0, 5.679, 0.0], "c": [0.0, 0.0, 5.679]}, "volume_per_atom_Å³": 22.89, "masses_Da": {"Ge": 72.63}, "shortest_distance_between_the_supercell's_images_Å": 16.6, "the_struck_atom's_bonds_Å": {"Ge": [2.46, 2.46, 2.46, 2.46]}, "the_struck_atom's_Bader_charge": 0.0, "mean_Bader_charges": {"Ge": 0.0}}, "direction": {"name": "random direction 4, along [−1 −0.52 −0.09], 43° from pointing at a bonded neighbour", "unit_vector": [-0.884, -0.462, -0.078], "atoms_near_its_line": [{"element": "Ge", "ahead_Å": 0.71, "aside_Å": 2.35}, {"element": "Ge", "ahead_Å": 1.8, "aside_Å": 1.68}, {"element": "Ge", "ahead_Å": 3.82, "aside_Å": 1.24}, {"element": "Ge", "ahead_Å": 4.53, "aside_Å": 1.29}]}, "threshold_displacement_energy_in_r²SCAN": {"for_any_lasting_damage": {"eV": 16.4, "between_eV": [15.7, 17.2]}, "for_a_vacancy_and_an_interstitial": {"eV": 16.4, "between_eV": [15.7, 17.2]}, "about": "Each is the middle of the two kicks that it lies between. The second needs an empty site: one that is left over when as many sites as possible are each given an atom of their own, within 0.8 of their shortest bond, or 0.65 for an atom of another element that has a nearer site. The second is usually sought up to three times the first, or 153 eV. The first also counts switched bonds and swapped atoms, if they cost over 0.5 eV. Either counts damage among any of the crystal's elements, and not only the struck one."}, "kicks_tried_in_r²SCAN": [{"kick_eV": 6.91, "outcome": "no damage: the crystal healed", "farthest_move_of_the_struck_atom_Å": 1.99, "most_kinetic_energy_of_another_atom_eV": 2.1, "fs": 325, "steps": 60, "drift_in_energy_as_percent_of_the_kick": 0.1}, {"kick_eV": 8.29, "outcome": "no damage: the crystal healed", "farthest_move_of_the_struck_atom_Å": 2.36, "most_kinetic_energy_of_another_atom_eV": 1.7, "fs": 366, "steps": 69, "drift_in_energy_as_percent_of_the_kick": 0.1}, {"kick_eV": 9.95, "outcome": "no damage: the crystal healed", "farthest_move_of_the_struck_atom_Å": 2.69, "most_kinetic_energy_of_another_atom_eV": 2.0, "fs": 394, "steps": 76, "drift_in_energy_as_percent_of_the_kick": -0.2}, {"kick_eV": 11.9, "outcome": "no damage: the crystal healed", "farthest_move_of_the_struck_atom_Å": 2.96, "most_kinetic_energy_of_another_atom_eV": 2.2, "fs": 561, "steps": 105, "drift_in_energy_as_percent_of_the_kick": -0.2}, {"kick_eV": 14.3, "outcome": "no damage: the crystal healed", "farthest_move_of_the_struck_atom_Å": 3.2, "most_kinetic_energy_of_another_atom_eV": 2.4, "fs": 585, "steps": 114, "drift_in_energy_as_percent_of_the_kick": -0.5}, {"kick_eV": 15.7, "outcome": "no damage: the crystal healed", "farthest_move_of_the_struck_atom_Å": 3.31, "most_kinetic_energy_of_another_atom_eV": 2.2, "fs": 438, "steps": 92, "drift_in_energy_as_percent_of_the_kick": -0.4}, {"kick_eV": 17.2, "outcome": "damage (empty sites: 1 Ge; atoms between sites or sharing one: 1 Ge)", "farthest_move_of_the_struck_atom_Å": 4.71, "most_kinetic_energy_of_another_atom_eV": 3.1, "stored_energy_eV": 6.12, "fs": 1122, "steps": 175, "drift_in_energy_as_percent_of_the_kick": -0.2}], "course_of_the_weakest_damaging_kick_in_r²SCAN": {"kick_eV": 17.2, "columns": ["fs", "the struck atom's distance from its site, Å", "its kinetic energy, eV", "the cell's potential energy, eV"], "rows": [[6.33, 0.42, 16.2, 0.99], [8.05, 0.54, 15.62, 1.55], [11.58, 0.76, 14.19, 2.89], [19.24, 1.2, 11.37, 4.9], [27.63, 1.63, 10.16, 4.9], [41.17, 2.28, 7.9, 6.96], [62.21, 2.98, 1.94, 10.76], [87.85, 3.18, 0.73, 10.14], [131.15, 3.33, 0.18, 13.78], [198.65, 3.41, 0.08, 14.27], [301.12, 3.46, 0.79, 11.79], [447.12, 4.37, 0.22, 11.49], [664.62, 4.32, 0.06, 10.37], [1002.12, 4.27, 0.09, 8.41]], "highest_potential_energy": {"eV": 15.07, "as_percent_of_the_kick": 88, "fs": 161.1, "the_struck_atom's_distance_from_its_site_Å": 3.4}, "most_kinetic_energy_of_another_atom": {"element": "Ge", "eV": 3.09, "fs": 75.8}, "closest_approaches_Å": {"Ge–Ge": 1.93}, "error_of_the_PAW_files_for_two_free_atoms_that_close_as_percent_of_the_kick": {"Ge–Ge": 0.1}}, "what_it_leaves_in_r²SCAN": {"kick_eV": 17.2, "the_struck_atom_ends": "on another site of its own element, 4.5 Å from its start", "empty_sites": [{"element": "Ge", "from_the_struck_atom's_site_Å": 2.46}], "atoms_out_of_place": 1, "those_atoms": [{"atom": "another Ge (number 19)", "moved_Å": 2.69, "nearest_site": "Ge", "from_that_site_Å": 2.34, "from_the_nearest_empty_site_or_its_periodic_image_Å": 6.2, "neighbours_Å": [["Ge", 2.56], ["Ge", 2.58], ["Ge", 2.65], ["Ge", 2.66], ["Ge", 2.89], ["Ge", 2.9], ["Ge", 2.91], ["Ge", 2.93]]}], "atoms_that_took_a_like_atom's_site": 2, "stored_energy_eV": 6.12, "stored_as_percent_of_the_kick": 36}, "energies_by_method": {"about": "Single points in VASP, without spin, on the r²SCAN structures from the kick of 17.2 eV, each less the perfect cell's energy in the same method. They show how far the methods agree on the energies behind the threshold, and aren't thresholds themselves.", "potential_energy_of_its_highest_frame": {"r²SCAN": {"eV": 15.07}, "PBEsol": {"eV": 12.32, "percent_over_r²SCAN": -18.3}, "RPBE": {"eV": 12.86, "percent_over_r²SCAN": -14.7}, "HSE06": {"eV": 15.32, "percent_over_r²SCAN": 1.6}, "with_other_settings": {"r²SCAN on four k-points": {"eV": 14.9, "percent_over_r²SCAN": -1.1}}, "the_methods_agree_on_its_sign": true}, "energy_stored_in_the_relaxed_damage": {"r²SCAN": {"eV": 6.12}, "PBEsol": {"eV": 4.57, "percent_over_r²SCAN": -25.4}, "RPBE": {"eV": 4.58, "percent_over_r²SCAN": -25.2}, "HSE06": {"eV": 6.32, "percent_over_r²SCAN": 3.2}, "with_other_settings": {"r²SCAN on four k-points": {"eV": 6.15, "percent_over_r²SCAN": 0.5}}, "the_methods_agree_on_its_sign": true}, "spin": "In r²SCAN, a start from parallel moments on the atoms around the damage finds no lower state with spin."}, "projectiles_from_r²SCAN's_threshold_for_any_damage": {"about": "The least energy with which each could hand a free atom of this element 16.4 eV, in one head-on collision. These aren't a real ion's thresholds: it loses energy on its way in and pushes on several atoms at once, but in a compound can hand on more by way of another element's atom.", "ions_eV": {"H": 304.0, "He": 82.8, "B": 36.4, "F": 24.9, "Ar": 17.9, "As": 16.4, "Xe": 17.9}, "electron_keV": 392.0}, "structures": {"about": "Lengths are in Å, positions are Cartesian, and atoms are counted from 0.", "primitive_cell": {"symbols": ["Ge", "Ge"], "cell": [[0.0, 2.8393, 2.8393], [2.8393, 0.0, 2.8393], [2.8393, 2.8393, 0.0]], "positions": [[4.259, 4.259, 4.259], [5.6786, 5.6786, 5.6786]]}, "struck_atom_of_the_primitive_cell": 0, "supercell_in_primitive_vectors": [[-5, 2, 2], [-2, 5, -1], [-1, -2, -2]], "struck_atom_of_the_supercell": {"number": 0, "starts_at": [12.777, -18.455, -4.259]}, "supercell_after_the_kick_of_17.2_eV": {"symbols": ["Ge", "Ge", "Ge", "Ge", "Ge", "Ge", "Ge", "Ge", "Ge", "Ge", "Ge", "Ge", "Ge", "Ge", "Ge", "Ge", "Ge", "Ge", "Ge", "Ge", "Ge", "Ge", "Ge", "Ge", "Ge", "Ge", "Ge", "Ge", "Ge", "Ge", "Ge", "Ge", "Ge", "Ge", "Ge", "Ge", "Ge", "Ge", "Ge", "Ge", "Ge", "Ge", "Ge", "Ge", "Ge", "Ge", "Ge", "Ge", "Ge", "Ge", "Ge", "Ge", "Ge", "Ge", "Ge", "Ge", "Ge", "Ge", "Ge", "Ge", "Ge", "Ge", "Ge", "Ge", "Ge", "Ge", "Ge", "Ge", "Ge", "Ge", "Ge", "Ge", "Ge", "Ge", "Ge", "Ge", "Ge", "Ge", "Ge", "Ge", "Ge", "Ge", "Ge", "Ge", "Ge", "Ge", "Ge", "Ge", "Ge", "Ge", "Ge", "Ge", "Ge", "Ge", "Ge", "Ge", "Ge", "Ge", "Ge", "Ge", "Ge", "Ge", "Ge", "Ge", "Ge", "Ge", "Ge", "Ge", "Ge", "Ge", "Ge", "Ge", "Ge", "Ge", "Ge", "Ge", "Ge", "Ge", "Ge", "Ge", "Ge", "Ge", "Ge", "Ge", "Ge", "Ge", "Ge", "Ge", "Ge", "Ge", "Ge", "Ge", "Ge", "Ge", "Ge", "Ge", "Ge", "Ge", "Ge", "Ge", "Ge", "Ge", "Ge", "Ge"], "cell": [[11.3572, -8.5179, -8.5179], [11.3572, -8.5179, 8.5179], [-11.3572, -8.5179, -8.5179]], "positions": [[8.73, -19.94, -5.56], [14.09, -17.11, -2.87], [18.43, -15.65, -1.44], [19.98, -14.3, -0.08], [7.09, -12.77, -9.95], [8.51, -11.36, -8.52], [9.94, -12.77, -7.1], [11.36, -11.36, -5.67], [9.96, -15.59, -4.28], [11.38, -14.2, -2.83], [12.78, -12.78, -4.26], [14.21, -11.35, -2.87], [12.78, -15.63, -1.4], [14.2, -14.2, 0.0], [15.61, -12.79, -1.44], [17.07, -11.37, -0.06], [18.47, -9.91, -1.44], [19.88, -8.52, 0.0], [18.6, -12.87, 1.37], [17.19, -11.33, 2.87], [21.31, -9.91, 1.42], [22.75, -8.52, 2.86], [4.19, -9.95, -9.94], [5.65, -8.55, -8.54], [7.08, -9.94, -7.1], [8.52, -8.54, -5.69], [9.98, -7.13, -7.08], [11.33, -5.66, -5.65], [7.08, -12.77, -4.27], [8.5, -11.35, -2.83], [9.93, -9.94, -4.25], [11.35, -8.5, -2.85], [12.78, -7.08, -4.27], [14.08, -5.59, -2.8], [9.93, -12.78, -1.43], [11.35, -11.35, -0.02], [12.77, -9.94, -1.45], [14.14, -8.45, -0.07], [15.58, -7.03, -1.45], [17.01, -5.66, -0.01], [12.76, -12.79, 1.4], [14.15, -11.36, 2.84], [15.57, -9.88, 1.36], [17.07, -8.44, 2.85], [18.48, -7.06, 1.39], [19.88, -5.65, 2.85], [18.62, -9.83, 4.38], [20.12, -8.51, 5.83], [1.43, -9.93, -7.11], [2.84, -8.53, -5.67], [4.25, -7.12, -7.11], [5.71, -5.76, -5.68], [4.27, -9.93, -4.25], [5.71, -8.51, -2.84], [7.19, -7.09, -4.22], [8.66, -5.6, -2.89], [10.35, -4.08, -3.99], [12.44, -1.56, -4.05], [7.08, -9.94, -1.39], [8.51, -8.52, 0.0], [9.94, -7.09, -1.4], [11.39, -5.66, -0.02], [12.44, -4.08, -1.59], [14.08, -2.88, -0.08], [7.08, -12.77, 1.44], [8.51, -11.35, 2.84], [9.94, -9.94, 1.42], [11.36, -8.52, 2.83], [12.76, -7.08, 1.43], [14.2, -5.67, 2.83], [15.57, -4.24, 1.38], [17.0, -2.84, 2.82], [12.76, -9.92, 4.28], [14.2, -8.52, 5.68], [15.61, -7.07, 4.28], [17.07, -5.69, 5.69], [18.51, -7.11, 7.11], [19.88, -5.66, 8.54], [-1.42, -7.1, -7.1], [-0.01, -5.68, -5.67], [1.4, -7.12, -4.26], [2.78, -5.75, -2.77], [4.21, -4.33, -4.19], [5.72, -2.84, -2.75], [1.43, -9.94, -1.41], [2.84, -8.52, 0.02], [4.29, -7.12, -1.39], [5.71, -5.67, 0.0], [7.2, -4.28, -1.4], [8.67, -2.8, -0.09], [10.37, -1.63, -1.61], [11.34, -0.01, -0.01], [4.19, -9.96, 1.49], [5.65, -8.53, 2.85], [7.1, -7.12, 1.43], [8.52, -5.69, 2.84], [9.95, -4.28, 1.41], [11.36, -2.84, 2.82], [7.08, -9.95, 4.26], [8.52, -8.54, 5.67], [9.94, -7.1, 4.26], [11.38, -5.68, 5.67], [12.78, -4.25, 4.25], [14.21, -2.84, 5.68], [12.78, -7.1, 7.11], [14.2, -5.68, 8.53], [15.63, -4.27, 7.11], [17.0, -2.84, 8.56], [-1.42, -4.26, -4.26], [0.0, -2.85, -2.83], [-1.42, -7.09, -1.43], [-0.01, -5.68, 0.01], [1.41, -4.25, -1.4], [2.85, -2.85, 0.02], [4.26, -1.4, -1.39], [5.72, 0.0, 0.01], [1.42, -7.09, 1.42], [2.85, -5.68, 2.84], [4.28, -4.26, 1.42], [5.73, -2.84, 2.81], [7.18, -1.44, 1.37], [8.52, 0.0, 2.84], [4.2, -7.14, 4.27], [5.66, -5.71, 5.66], [7.1, -4.28, 4.25], [8.51, -2.85, 5.67], [9.93, -1.43, 4.25], [11.35, -0.02, 5.69], [9.97, -4.25, 7.08], [11.37, -2.84, 8.54], [12.78, -4.28, 9.96], [14.06, -2.81, 11.47], [-1.42, -1.43, -1.41], [0.02, -0.02, 0.0], [1.43, -1.42, 1.43], [2.85, 0.0, 2.84], [4.27, 1.42, 1.42], [5.65, 2.86, 2.86], [4.3, -1.42, 4.23], [5.66, 0.03, 5.67], [7.09, 1.43, 4.26], [8.51, 2.84, 5.68], [4.2, 4.27, 4.27], [5.64, 5.68, 5.68]]}}, "run_times": ["r²SCAN relaxation of the crystal's own cell in VASP (2 atoms): 81 s on 16 vCPUs (AMD EPYC).", "r²SCAN relaxation in VASP (144 atoms): 297 s on 32 vCPUs (AMD EPYC).", "a leg of a r²SCAN trajectory in VASP, 12 runs (144 atoms): 846 to 3,677 s each on 32 vCPUs (AMD EPYC, Intel Xeon).", "r²SCAN relaxation after a trajectory, in VASP (144 atoms): 416 s on 32 vCPUs (AMD EPYC).", "single points in VASP (r²SCAN, PBEsol, RPBE), 3 runs (144 atoms): 89 to 333 s each on 32 vCPUs (AMD EPYC, Intel Xeon).", "single point in VASP (r²SCAN), 4 runs (144 atoms): 193 to 391 s each on 32 vCPUs (AMD EPYC, Intel Xeon).", "single points in VASP (r²SCAN, HSE06), 3 runs (144 atoms): 1,159 to 1,579 s each on 32 vCPUs (AMD EPYC, Intel Xeon).", "r²SCAN single point in VASP, with Bader's charges by critic2 (144 atoms): 117 s on 32 vCPUs (AMD EPYC)."]}